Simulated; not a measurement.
{"formula": "FePd3", "space_group": "Pm-3m", "property": "relaxed structure and ground state", "method": {"name": "r²SCAN+rVV10", "program": "dft", "in_general": "The crystal is relaxed with density functional theory in a plane-wave PAW code, using r²SCAN+rVV10, with spin. That is r²SCAN, a meta-GGA functional, with the nonlocal rVV10 term for dispersion forces. DFT starts from a learned potential's guess (PET-MAD or PET-OMat) where that lies near the starting structure, and from the starting structure too where the guess goes far. A few collinear magnetic orders are tried wherever a moment survives, and the relaxation keeps the starting symmetry unless such an order lowers it. All this is at 0 K, for perfectly ordered crystals, without zero-point energy, spin–orbit coupling or a Hubbard U.", "caveats": ["In our tests, without rVV10, r²SCAN made most magnetic metals' net moments too large, a few by over half. A weak moment can be several times too large, and even a large one may not be real.", "r²SCAN puts the magnetic metals Cr, Fe and Co too low in energy beside many of their compounds, so one that has been made can seem unstable, most of all where that element is among its competing phases. In our tests, the formation energies of CoSb, Co₂P, Zr₂Co, HfCo₂, FeGe, FeSi and Cr₃Si lay about 0.1 to 0.2 eV per atom above measured ones, but those of Pt's alloys with Cr or Fe (CrPt₃, FePt, FePt₃ and Fe₃Pt) lay about as far below."]}, "notes": ["r²SCAN puts the magnetic metals Cr, Fe and Co too low in energy beside many of their compounds, so one that has been made can seem unstable, most of all where that element is among its competing phases. In our tests, the formation energies of CoSb, Co₂P, Zr₂Co, HfCo₂, FeGe, FeSi and Cr₃Si lay about 0.1 to 0.2 eV per atom above measured ones, but those of Pt's alloys with Cr or Fe (CrPt₃, FePt, FePt₃ and Fe₃Pt) lay about as far below.", "In our tests, without rVV10, r²SCAN made most magnetic metals' net moments too large, a few by over half. A weak moment can be several times too large, and even a large one may not be real."], "structure": {"cell": {"a": 3.844}, "sites": [["Fe", "1a", 0, 0, 0], ["Pd", "3c", 0, 0.5, 0.5]], "relaxed_in": "r²SCAN+rVV10", "starting_structure": "a calculated one from the Materials Project", "before_relaxation": {"space_group": "Pm-3m", "cell": {"a": 3.865}, "sites": [["Fe", "1a", 0, 0, 0], ["Pd", "3c", 0, 0.5, 0.5]]}}, "values": {"volume_Å3_per_atom": 14.2, "density_g_per_cm3": 10.96, "formation_energy_eV_per_atom": -0.155, "cohesive_energy_eV_per_atom": 4.72, "band_gap_eV": 0.0, "magnetic_order": "ferromagnetic", "net_spin_moment_μB_per_formula_unit": 4.46, "largest_atomic_spin_moment_μB": 3.56}, "notes_on_the_results": {"notes": ["Relaxed FePd₃: space group Pm-3m, 4 atoms in the primitive cell, 14.20 Å³ per atom, 10.96 g/cm³", "Neighbours: Fe has 12 Pd at 2.72 Å [cuboctahedron]. Pd has 4 Fe at 2.72 Å and 8 Pd at 2.72 Å [cuboctahedron]. The shortest Fe–Fe distance is 3.84 Å.", "Formation energy: −0.155 eV per atom, from ferromagnetic bcc Fe (space group Im-3m) and fcc Pd (space group Fm-3m, ferromagnetic in r²SCAN+rVV10, unlike the real metal; the moments lower it by about 10 meV per atom).", "Magnetism: ferromagnetic, with a net moment of 4.46 μB per formula unit (μ₀M = 0.915 T). The moments within atomic spheres, whose radii are about 0.4 of each atom's shortest bond and so grow with it, are Fe 3.56, Pd 0.36 μB.", "This is the lowest state found from seven collinear starts. On the structure relaxed from parallel spins, rougher runs with fewer k-points give the states these energies in meV per Fe, by the share of Fe–Fe pairs that are opposed: parallel, 0; 1/3 at 3.84 Å, +82; 1/6 at 3.84 Å, +82; 2/3 at 3.84 Å, +102; all at 3.84 Å, +177. With each relaxed and with the full k-points, the best other state lies 87 meV per Fe higher. The list leaves out the state without moments, which lies at +2406.", "Band gap (r²SCAN+rVV10): none, so it is a metal. The density of states at the Fermi level, averaged over about 0.1 eV, is 0.45 per eV per atom. Its spin polarisation is 48%, in favour of the minority spin."]}, "run_times": {"this_calculation": ["r²SCAN+rVV10 single point, 9 runs: from 5 s (4 atoms, 256 k-points, spin-polarised) to 18 s (8 atoms, 432 k-points, spin-polarised, light settings) on 4 vCPUs, summing to 79 s.", "r²SCAN+rVV10 single point, 2 runs (spin-polarised): 6 s (8 atoms, 810 k-points) and 12 s (16 atoms, 256 k-points, light settings) on 16 vCPUs (AMD EPYC).", "r²SCAN+rVV10 relaxation (4 atoms, 686 k-points, spin-polarised, 5 steps): 7 s on 4 vCPUs (AMD EPYC).", "r²SCAN+rVV10 relaxation, 2 runs (spin-polarised): 8 s (4 atoms, 3,456 k-points, 5 steps) and 9 s (8 atoms, 384 k-points, 6 steps) on 16 vCPUs (AMD EPYC).", "r²SCAN+rVV10 single point (4 atoms, 9×9×9 k-mesh, spin-polarised, light settings): 11 s on 4 vCPUs (Intel Xeon).", "r²SCAN+rVV10 single point with band energies (4 atoms, 3,456 k-points, bands at 140 k-points, spin-polarised): 11 s on 4 vCPUs (AMD EPYC).", "Together these used 17 vCPU-minutes."]}}